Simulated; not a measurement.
{"formula": "RbNaGa2Cl8", "space_group": "R-3", "property": "orbital make-up of the electronic states", "method": {"name": "r²SCAN+rVV10, with Löwdin's projections of the states", "program": "our DFT code", "known_error": "In our tests on 61 crystals, our DFT code and VASP agreed within 0.05 eV on a centre and 1 point on a share nine times in ten, but another choice of orbitals often changes a share by 10 to 60% of itself, and typically moves a centre by 0.1 eV, or by 0.3 for an early metal's d and 0.7 for a metal's p."}, "notes": ["Our DFT code projects the states on free atoms' orbitals, made orthogonal by Löwdin's method, and our own script averages over energy, so counts and shares are approximate.", "A shell's centre is the mean energy of the middle 80% of its filled states, over all its element's atoms, and its marks are the means around their 10% and 90% points. Its count includes its share of the bonds, so a formally empty shell has one too.", "Energies are from the valence-band top, and states are counted down to −17 eV. A shell may have gaps between its marks, so its centre is a mean and needn't be a level. Weight in a distant band can pull a mark far out, and the centre too.", "The shares of the highest filled and the lowest empty state are means over any states that are degenerate with them. Those within 0.3 eV can differ, since a flatter band nearby can outweigh that state.", "The rest of the states lies in shells that aren't named, such as most elements' outer s, or in no orbital, as between the atoms. At the lowest empty state it is so large that the named shells are a poor description. Most metals' empty p shells aren't projected on, so their neighbours' counts and shares take in part of that weight.", "These states are calculated without spin–orbit coupling, which would split Rb 4p.", "The remaining notes are on the crystal's structure and ground state.", "The gap of a halide in r²SCAN+rVV10 is typically 25 to 35% too narrow, by our tests."], "values": {"filled_shells": {"Rb 4p": {"electrons_per_atom": 6.0, "centre_eV": -8.3, "lower_mark_eV": -8.3, "upper_mark_eV": -8.3}, "Ga 4s": {"electrons_per_atom": 0.8, "centre_eV": -7.36, "lower_mark_eV": -14.2, "upper_mark_eV": -4.8}, "Ga 4p": {"electrons_per_atom": 1.5, "centre_eV": null, "lower_mark_eV": null, "upper_mark_eV": -1.8}, "Cl 3p": {"electrons_per_atom": 5.5, "centre_eV": -1.14, "lower_mark_eV": -3.1, "upper_mark_eV": -0.1}}, "shares_within_0.3_eV_of_the_valence_band_top_percent": {"Cl 3p": 99, "the rest": 1}, "shares_within_0.3_eV_of_the_conduction_band_bottom_percent": {"Ga 4s": 35, "Cl 3p": 25, "Ga 4p": 1, "the rest": 39}, "shares_of_the_highest_filled_state_percent": {"Cl 3p": 99, "the rest": 1}, "shares_of_the_lowest_empty_state_percent": {"Ga 4s": 31, "Cl 3p": 21, "Ga 4p": 1, "the rest": 47}}, "structure": {"cell": {"a": 6.38, "c": 27.126}, "sites": [["Rb", "3a", 0, 0, 0], ["Na", "3b", 0, 0, 0.5], ["Ga", "6c", 0, 0, 0.2516], ["Cl", "6c", 0, 0, 0.332], ["Cl", "18f", -0.0037, 0.3538, 0.44]], "relaxed_in": "r²SCAN+rVV10", "starting_structure": "a calculated one from the Alexandria database"}, "ground_state": {"method": "r²SCAN+rVV10", "program": "our DFT code", "energy_above_hull_meV_per_atom": 0, "magnetic_order": "none"}, "notes_on_the_results": {"notes": ["Part of Ga 4p lies far down, among the s bands, which pull its lower mark down to −14.3 eV, and can pull its centre too, which comes out at −6.53 eV, so neither is given as a value.", "The highest energy at which Rb 4p holds most of the states is −8.23 eV, and the next band begins 3.30 eV above that."]}, "run_times": {"this_property": ["Our DFT code, r²SCAN+rVV10 single point with density of states (12 atoms, 5×5×5 k-mesh, 10×10×10 k-mesh for the density of states): 38 s on 16 vCPUs (AMD EPYC)."]}}